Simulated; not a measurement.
{"formula": "Ra3In2O6", "space_group": "I4/mmm", "property": "relaxed structure and formation energy", "method": {"name": "r²SCAN", "program": "dft", "known_error": "On oxides and halides in our tests, it missed measured formation enthalpies by 0.07 eV per atom and volumes by 1% on average."}, "notes": ["A learned potential took the relaxation's first steps, and DFT finished it. No distortion of lower symmetry was looked for, except any that an order of spins or orbitals brings, so the crystal may be unstable against one.", "The values with spin–orbit coupling rest on a further run, with no atom moved. All the others leave it out.", "The hull is built from a list of measured and predicted phases of these elements, in the same method. Most of those were relaxed by a learned potential and then loosely by DFT, which in a few left the potential's cell as it was.", "A label such as Ra1 counts that element's sites, in the structure's order.", "The formation energy is relative to bcc Ra, tetragonal In and O₂ molecules.", "Our list of phases has no other structure of this formula, so none was compared.", "Nearly all the compounds of Ra from which the hull is built are copies of like elements' compounds, so a missing competing phase is likelier than usual.", "Radium has no stable isotope, so this crystal is radioactive.", "The gap of an oxide of Zn, Cd, In or tetravalent Sn in r²SCAN is often half the real one."], "structure": {"cell": {"a": 4.248, "c": 22.428}, "sites": [["Ra", "2a", 0, 0, 0], ["Ra", "4e", 0, 0, 0.1832], ["In", "4e", 0, 0, 0.3971], ["O", "4e", 0, 0, 0.3042], ["O", "8g", 0, 0.5, 0.0853]], "relaxed_in": "r²SCAN", "before_relaxation": {"source": "a guess, made by putting other elements into another crystal's structure, with its cell estimated from like compounds, by learned potentials and a fit to DFT's volumes", "space_group": "I4/mmm", "cell": {"a": 4.288, "c": 22.232}, "sites": [["Ra", "2a", 0, 0, 0], ["Ra", "4e", 0, 0, 0.183], ["In", "4e", 0, 0, 0.3987], ["O", "4e", 0, 0, 0.3037], ["O", "8g", 0, 0.5, 0.0837]]}}, "values": {"formation_energy_eV_per_atom": -2.304, "energy_above_hull_meV_per_atom": 0, "cohesive_energy_eV_per_atom": 4.69, "band_gap_eV": 1.15, "gap_is_direct": false, "least_direct_gap_eV": 1.63, "density_g_per_cm3": 8.24, "volume_Å3_per_atom": 18.39, "magnetic_order": "none", "formation_energy_with_spin_orbit_eV_per_atom": -2.303, "band_gap_with_spin_orbit_eV": 1.16, "least_direct_gap_with_spin_orbit_eV": 1.5, "dimensions_of_bonding": 3, "is_polar": false, "nearest_neighbours_Å": {"In–O": 2.08, "Ra–O": 2.71}, "neighbours": {"Ra1": "8 O at 2.86 Å [distorted RaO₈ cube]", "Ra2": "9 O (1 at 2.71, 4 at 3.02 and 4 at 3.05 Å)", "In": "5 O (1 at 2.08 and 4 at 2.16 Å) [InO₅ square pyramid]", "O1": "1 In at 2.08 Å and 5 Ra (1 at 2.71 and 4 at 3.02 Å)", "O2": "2 In at 2.16 Å (159° apart) and 4 Ra (2 at 2.86 and 2 at 3.05 Å)"}, "shortest_distances_of_other_pairs_Å": {"Ra–In": 3.5}, "lowest_mixture_of_other_formulas": [{"formula": "Ra2In2O5", "space_group": "Ima2", "share_of_atoms": 0.818, "formation_energy_eV_per_atom": -2.219, "structure_is_by_analogy": true}, {"formula": "RaO", "space_group": "Fm-3m", "share_of_atoms": 0.182, "formation_energy_eV_per_atom": -2.527, "structure_is_by_analogy": true}], "energy_above_that_mixture_meV_per_atom": -29}, "notes_on_the_results": {"notes": ["Through its 8 O, Ra1 shares faces with 2 Ra, edges with 4 Ra and 8 In, and corners with 8 Ra. Through its 9 O, Ra2 shares faces with 5 Ra and 4 In, edges with 4 Ra, and corners with 8 Ra and 1 In. Through its 5 O, In shares faces with 4 Ra, edges with 4 Ra, and corners with 1 Ra and 4 In (In–O–In 159°).", "The relaxed crystal is itself among the listed phases, one built by analogy with a form of Ba₃In₂O₆.", "No moments survive from a start with parallel spins.", "The band gap is indirect, from the zone-boundary point k = (0.5, 0.5, 0) to Γ. The least direct gap lies at a point near k = (0, 0, 0.1). Here k is in the reciprocal axes of the conventional cell."]}, "run_times": {"relaxation_and_ground_state": ["The learned potential PET-MAD, first guess at the structure, which DFT may not use (11 atoms): 12 s on 4 vCPUs (AMD EPYC).", "r²SCAN single point, 3 runs (11 atoms): from 7 s (49 k-points) to 25 s (49 k-points, spin-polarised) on 4 vCPUs (Intel Xeon), summing to 44 s.", "r²SCAN relaxation (11 atoms, 49 k-points, 7 steps): 46 s on 4 vCPUs (Intel Xeon).", "r²SCAN single point with band energies, 5 runs (11 atoms, 49 k-points): from 7 s (bands at 4 k-points) to 21 s (bands at 5 k-points) on 4 vCPUs (Intel Xeon), summing to 65 s.", "r²SCAN+SOC single point with band energies (11 atoms, 49 k-points, bands at 10 k-points): 12 s on 16 vCPUs (AMD EPYC).", "Together these used 14 vCPU-minutes."]}}